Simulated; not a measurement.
{"formula": "TaRhCuGa", "space_group": "F-43m", "property": "Bader charges", "method": {"name": "r²SCAN, with Bader's analysis of the density", "program": "our DFT code", "known_error": "In our tests on over 100 crystals, our DFT code's and VASP's mean charges of an element differed by 0.01 e in the median, and by about 0.3 e at most, in perchlorates, where our DFT code's match a calculation with all the electrons."}, "notes": ["A Bader charge is not an oxidation state: in a salt it's usually smaller, and in an alloy it also counts how the atoms share the space.", "Our own script averages the atoms' charges, and gives any maximum of the density on a bond between two like atoms of a non-metal or metalloid to those atoms.", "The values leave out spin–orbit coupling.", "The remaining notes are on the crystal's structure and ground state.", "In an intermetallic compound, boride, carbide or silicide of a transition metal, the gap in r²SCAN can be too wide as well as too narrow."], "values": {"mean_charges_e": {"Ta": 1.31, "Rh": -1.24, "Cu": -0.24, "Ga": 0.17}, "mean_basin_volumes_Å3": {"Ta": 13.7, "Rh": 18.2, "Cu": 12.4, "Ga": 13.1}}, "structure": {"cell": {"a": 6.124}, "sites": [["Ta", "4a", 0, 0, 0], ["Rh", "4c", 0.25, 0.25, 0.25], ["Cu", "4d", 0.75, 0.75, 0.75], ["Ga", "4b", 0.5, 0.5, 0.5]], "relaxed_in": "r²SCAN", "starting_structure": "a calculated one from the Open Quantum Materials Database"}, "ground_state": {"method": "r²SCAN", "program": "our DFT code", "energy_above_hull_meV_per_atom": 100, "magnetic_order": "none"}, "notes_on_the_results": {"notes": ["The remaining notes are on the crystal's structure and ground state.", "Spin–orbit coupling takes the ground state's density of states at the Fermi level from 0.00 to 0.05 per eV per atom."]}, "run_times": {"this_property": ["Our DFT code, r²SCAN single point with Bader charges (4 atoms, 9×9×9 k-mesh): 15 s on 4 vCPUs (Intel Xeon)."]}}